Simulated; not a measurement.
{"formula": "C15H17NO2", "space_group": "P2_1", "property": "Bader charges", "method": {"name": "r²SCAN+rVV10, with Bader's analysis of the density", "program": "our DFT code", "known_error": "In our tests on over 100 crystals, our DFT code's and VASP's mean charges of an element differed by 0.01 e in the median, and by about 0.3 e at most, in perchlorates, where our DFT code's match a calculation with all the electrons."}, "notes": ["Sites are numbered by element in the order of the structure's list, and are given only where an element's atoms differ by 0.05 e or more.", "A Bader charge is not an oxidation state: in a salt it's usually smaller, and in an alloy it also counts how the atoms share the space.", "Our own script averages the atoms' charges, and gives any maximum of the density on a bond between two like atoms of a non-metal or metalloid to those atoms.", "The remaining notes are on the crystal's structure and ground state.", "In a crystal of molecules, the gap in r²SCAN+rVV10 was typically 35 to 45% narrower than by G₀W₀ in our tests."], "structure": {"cell": {"a": 8.445, "b": 7.637, "c": 9.494, "beta": 101.98}, "sites": [["C", "2a", 0.0279, 0, 0.2454], ["C", "2a", 0.0924, 0.4408, 0.9877], ["C", "2a", 0.1147, 0.397, 0.1321], ["C", "2a", 0.1575, 0.5163, 0.7656], ["C", "2a", 0.1688, 0.7325, 0.5835], ["C", "2a", 0.1983, 0.1939, 0.7127], ["C", "2a", 0.2132, 0.3819, 0.6635], ["C", "2a", 0.212, 0.938, 0.0791], ["C", "2a", 0.222, 0.4805, 0.9224], ["C", "2a", 0.274, 0.3921, 0.2112], ["C", "2a", 0.3269, 0.7184, 0.5307], ["C", "2a", 0.3786, 0.4766, 1.002], ["C", "2a", 0.3826, 0.4192, 0.6445], ["C", "2a", 0.4043, 0.4311, 0.1477], ["C", "2a", 0.4297, 0.5631, 0.5849], ["H", "2a", 0.0134, 0.3646, 0.1812], ["H", "2a", 0.0776, 0.1648, 0.7316], ["H", "2a", 0.0733, 0.6506, 0.5219], ["H", "2a", 0.1251, 0.8668, 0.5717], ["H", "2a", 0.1296, 0.3963, 0.5594], ["H", "2a", 0.2223, 0.1053, 0.6295], ["H", "2a", 0.2238, 1.0323, 0.9953], ["H", "2a", 0.2318, 0.8062, 0.0414], ["H", "2a", 0.2867, 0.1679, 0.812], ["H", "2a", 0.2958, 0.3555, 0.324], ["H", "2a", 0.3013, 0.9677, 0.1764], ["H", "2a", 0.3002, 0.7212, 0.4124], ["H", "2a", 0.3989, 0.8365, 0.5623], ["H", "2a", 0.4713, 0.3169, 0.6811], ["H", "2a", 0.4788, 0.5094, 0.9517], ["H", "2a", 0.4441, 0.072, 0.424], ["H", "2a", 0.4732, 0.9237, 0.7894], ["O", "2a", 0.1327, 0.0279, 0.3526], ["O", "2a", 0.1935, 0.6924, 0.7341], ["N", "2a", 0.0539, 0.9532, 0.1132]], "relaxed_in": "r²SCAN+rVV10", "starting_structure": "a measured one from the Crystallography Open Database"}, "values": {"mean_charges_e": {"C": 0.19, "H": 0.04, "O": -1.17, "N": -1.33}, "charges_of_unlike_sites_e": {"C1": 1.5, "C2": 0.33, "C3": -0.02, "C4": 0.54, "C5": 0.48, "C6": -0.03, "C7": 0.04, "C8": 0.33, "C9": -0.02, "C10": -0.04, "C11": 0.02, "C12": -0.03, "C13": -0.07, "C14": -0.04, "C15": -0.07, "H1": 0.09, "H2": 0.0, "H3": 0.03, "H4": 0.04, "H5": 0.02, "H6": 0.03, "H7": 0.04, "H8": 0.06, "H9": 0.01, "H10": 0.07, "H11": 0.08, "H12": 0.03, "H13": 0.02, "H14": 0.03, "H15": 0.06, "H16": 0.06, "H17": 0.06, "O1": -1.23, "O2": -1.1}, "mean_basin_volumes_Å3": {"C": 9.5, "H": 6.6, "O": 15.7, "N": 11.8}}, "ground_state": {"method": "r²SCAN+rVV10", "program": "our DFT code", "energy_above_hull_meV_per_atom": 178, "magnetic_order": "none"}, "run_times": {"this_property": ["Our DFT code, r²SCAN+rVV10 single point with Bader charges (70 atoms, 60 k-points): 53 s on 16 vCPUs (Intel Xeon)."]}}